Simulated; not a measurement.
{"formula": "BaSm2Ti4O12", "space_group": "Pm", "property": "the electronic and static permittivities, Born charges and optical vibrations at Γ", "method": {"name": "the dielectric response, starting from the crystal as relaxed in PBE", "program": "Our DFT code and perhaps", "run_in": "PBE", "as_run": ["Our DFT code calculated the response to a field by perturbation theory in PBE, for the relaxed crystal."], "by_quantity": ["birefringence: PBE, of the electrons alone, at long wavelengths; in size", "refractive index: PBE, of the electrons alone, at long wavelengths"], "in_general": "Perturbation theory gives the electronic permittivity and, except in most magnets, the Born charges. Where it can't take the ground state's functional, another stands in. Harmonic vibrations give the ions' part. Against measurements, r²SCAN's electronic permittivity was typically 5% off (HSE06's 2%), at worst 31% high or 66% low, and the top frequency 3%. Across 120 crystals, r²SCAN's static permittivity was typically 4% off below 20, and 21% above. Our DFT code gives the electrons' response and force constants. A repeat uses VASP. Our own scripts take slopes where runs give only forces or Berry phases, impose symmetry and sum rules, find the modes, and apply Gonze and Lee's formulas.", "caveats": ["The real crystal is orthorhombic, with some Ba and some vacancies on the Sm sites at random. This is an ordered model of it.", "Our PAW files hold the 4f electrons of Sm in the core, as those of a trivalent ion, so its 4f moments and levels are left out unless a method treats that shell by name."]}, "values": {"electronic_permittivity": 5.91, "static_permittivity": null, "refractive_index": 2.432, "birefringence": 0.083, "lowest_optical_vibration_at_Γ_in_cm⁻¹": null, "highest_vibration_at_Γ_without_the_longitudinal_shift_in_cm⁻¹": null, "highest_vibration_at_Γ_with_the_longitudinal_shift_in_cm⁻¹": null}, "structure": {"cell": {"a": 12.254, "b": 7.672, "c": 22.818, "beta": 90.42}, "sites": [["Ba", "1a", 0.0025, 0, 0.0002], ["Ba", "1a", 0.0996, 0, 0.2699], ["Ba", "1a", 0.3025, 0, 0.6414], ["Ba", "1a", 0.6144, 0, 0.1527], ["Ba", "1a", 0.8088, 0, 0.7607], ["Ba", "1b", 0.1139, 0.5, 0.2557], ["Ba", "1b", 0.3117, 0.5, 0.6284], ["Ba", "1b", 0.5955, 0.5, 0.1346], ["Ba", "1b", 0.802, 0.5, 0.7491], ["Sm", "1a", 0.1201, 0, 0.8191], ["Sm", "1a", 0.2047, 0, 0.4543], ["Sm", "1a", 0.299, 0, 0.0737], ["Sm", "1a", 0.3972, 0, 0.9046], ["Sm", "1a", 0.5204, 0, 0.4036], ["Sm", "1a", 0.6068, 0, 0.5707], ["Sm", "1a", 0.7109, 0, 0.9572], ["Sm", "1a", 0.7846, 0, 0.3187], ["Sm", "1a", 0.9028, 0, 0.5004], ["Sm", "1b", 0.0204, 0.5, 0.9934], ["Sm", "1b", 0.109, 0.5, 0.8233], ["Sm", "1b", 0.2105, 0.5, 0.4395], ["Sm", "1b", 0.2856, 0.5, 0.0786], ["Sm", "1b", 0.409, 0.5, 0.8931], ["Sm", "1b", 0.6174, 0.5, 0.5769], ["Sm", "1b", 0.7084, 0.5, 0.9416], ["Sm", "1b", 0.7951, 0.5, 0.3248], ["Sm", "1b", 0.8959, 0.5, 0.4902], ["Ti", "2c", 0.0004, 0.2493, 0.386], ["Ti", "2c", 0.0481, 0.2505, 0.7057], ["Ti", "2c", 0.0813, 0.251, 0.1183], ["Ti", "2c", 0.1089, 0.256, 0.5521], ["Ti", "2c", 0.2077, 0.2497, 0.9454], ["Ti", "2c", 0.3078, 0.2477, 0.3438], ["Ti", "2c", 0.3247, 0.2461, 0.7814], ["Ti", "2c", 0.358, 0.2476, 0.1912], ["Ti", "2c", 0.4113, 0.2577, 0.5066], ["Ti", "2c", 0.5038, 0.2517, 0.0106], ["Ti", "2c", 0.5491, 0.2479, 0.689], ["Ti", "2c", 0.5787, 0.2551, 0.2868], ["Ti", "2c", 0.608, 0.242, 0.8427], ["Ti", "2c", 0.6983, 0.2599, 0.4482], ["Ti", "2c", 0.8027, 0.2574, 0.0567], ["Ti", "2c", 0.8242, 0.2538, 0.6114], ["Ti", "2c", 0.8573, 0.254, 0.2098], ["Ti", "2c", 0.9073, 0.2495, 0.8829], ["O", "1a", 0.0299, 0, 0.4031], ["O", "1a", 0.0449, 0, 0.7248], ["O", "1a", 0.1011, 0, 0.0987], ["O", "1a", 0.0784, 0, 0.5384], ["O", "1a", 0.2296, 0, 0.9688], ["O", "1a", 0.2668, 0, 0.3496], ["O", "1a", 0.2989, 0, 0.7709], ["O", "1a", 0.3889, 0, 0.1678], ["O", "1a", 0.4336, 0, 0.4976], ["O", "1a", 0.4618, 0, 1.0049], ["O", "1a", 0.5193, 0, 0.6718], ["O", "1a", 0.6094, 0, 0.2746], ["O", "1a", 0.6423, 0, 0.842], ["O", "1a", 0.6826, 0, 0.4706], ["O", "1a", 0.8133, 0, 0.0518], ["O", "1a", 0.8051, 0, 0.5886], ["O", "1a", 0.8556, 0, 0.2215], ["O", "1a", 0.8748, 0, 0.8922], ["O", "1b", 0.0221, 0.5, 0.7239], ["O", "1b", 0.1102, 0.5, 0.1241], ["O", "1b", 0.1358, 0.5, 0.555], ["O", "1b", 0.1934, 0.5, 0.9226], ["O", "1b", 0.3094, 0.5, 0.3462], ["O", "1b", 0.3076, 0.5, 0.8059], ["O", "1b", 0.3575, 0.5, 0.1754], ["O", "1b", 0.367, 0.5, 0.5066], ["O", "1b", 0.5353, 0.5, -0.0077], ["O", "1b", 0.5455, 0.5, 0.6715], ["O", "1b", 0.5987, 0.5, 0.3023], ["O", "1b", 0.5835, 0.5, 0.8563], ["O", "1b", 0.7314, 0.5, 0.4272], ["O", "1b", 0.7653, 0.5, 0.0491], ["O", "1b", 0.7961, 0.5, 0.6234], ["O", "1b", 0.8902, 0.5, 0.2303], ["O", "1b", 0.9356, 0.5, 0.8968], ["O", "1b", 0.9584, 0.5, 0.3905], ["O", "2c", 0.0176, 0.2307, 0.1893], ["O", "2c", 0.0524, 0.2274, 0.9223], ["O", "2c", 0.0767, 0.2901, 0.469], ["O", "2c", 0.128, 0.2449, 0.6405], ["O", "2c", 0.1394, 0.2918, 0.3552], ["O", "2c", 0.1649, 0.3058, 0.0243], ["O", "2c", 0.1659, 0.2689, 0.763], ["O", "2c", 0.2417, 0.2335, 0.1332], ["O", "2c", 0.2467, 0.188, 0.8665], ["O", "2c", 0.2566, 0.1991, 0.5402], ["O", "2c", 0.2758, 0.2385, 0.2555], ["O", "2c", 0.3187, 0.2373, 0.4285], ["O", "2c", 0.3652, 0.2827, 0.9599], ["O", "2c", 0.3903, 0.2727, 0.71], ["O", "2c", 0.4324, 0.2827, 0.0794], ["O", "2c", 0.4486, 0.2237, 0.8328], ["O", "2c", 0.4557, 0.2039, 0.3325], ["O", "2c", 0.4723, 0.2611, 0.5812], ["O", "2c", 0.5136, 0.27, 0.2122], ["O", "2c", 0.5449, 0.2813, 0.4665], ["O", "2c", 0.5821, 0.2125, 0.9267], ["O", "2c", 0.6295, 0.2517, 0.7555], ["O", "2c", 0.644, 0.2056, 0.0417], ["O", "2c", 0.6649, 0.1954, 0.3686], ["O", "2c", 0.6658, 0.228, 0.6346], ["O", "2c", 0.7385, 0.2704, 0.2618], ["O", "2c", 0.7386, 0.3078, 0.5288], ["O", "2c", 0.7602, 0.3028, 0.8561], ["O", "2c", 0.7778, 0.2644, 0.1426], ["O", "2c", 0.8271, 0.2639, 0.9704], ["O", "2c", 0.8595, 0.2179, 0.4348], ["O", "2c", 0.8915, 0.2288, 0.684], ["O", "2c", 0.9285, 0.2209, 0.3155], ["O", "2c", 0.944, 0.2765, 0.5618], ["O", "2c", 0.9591, 0.2908, 0.0665], ["O", "2c", 0.9676, 0.2399, 0.8105]], "relaxed_in": "PBE", "starting_structure": "a guess, made by putting Sm into the structure of BaNd2Ti4O12 from the Crystallography Open Database"}, "notes_on_the_results": {"notes": ["Our DFT code calculated the response to a field by perturbation theory in PBE, for the relaxed crystal.", "Electronic permittivity ε∞, with the ions held: 6.10 along b, and from 5.70 to 5.94 in the plane of a and c, with a mean of 5.91. Well below the gap and above the vibrations, the mean gives a refractive index of 2.432, and the birefringence is 0.083.", "Born charges in e, as means over directions, with their range over an element's sites: Ba +2.73 to +2.98, Sm +3.84 to +4.20, Ti +5.62 to +6.85, O −3.25 to −2.61.", "The run for the vibrations at Γ was stopped at our time limit, so neither they nor the static permittivity are given."]}, "run_times": {"this_calculation": ["Our DFT code, PBE DFPT Γ-point phonons, permittivity and Born charges with their ground state, unfinished (171 atoms, 8 k-points): 15 h on 32 vCPUs (AMD EPYC).", "Our DFT code, PBE DFPT permittivity and Born charges with their ground state (171 atoms, 8 k-points, 8-point k-mesh for the field's response in a reduced basis): 41 min on 32 vCPUs (AMD EPYC).", "Together these used 502 vCPU-hours."]}}